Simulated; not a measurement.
{"material": "amorphous SiO₂/largely crystalline HfO₂ with an oxide layer of 75% Ge and 25% Sr", "family": "dipole layers between amorphous silica and largely crystalline hafnia", "design": {"dopant": "Ge", "codopant": "Sr", "share": 25}, "added_cations_1e14_per_cm2": {"Ge": 5.44, "Sr": 1.81}, "method": "Learned potentials made this structure. NEP89 quenched the two films, and PET-MAD relaxed them, and then, with every mass set to 25 u, melted the middle of the stack at 5000 K, held it at 3200 K for 4.5 ps, cooled it to 1400 K in 9 ps and then to 100 K, and relaxed it. r²SCAN at 500 eV (PAW, Γ point, dipole correction) then relaxed it for up to 12 steps, towards 0.12 eV/Å. Atoms tagged 0 stayed where the potentials put them, and those tagged 2 moved as one body. The undoped stacks' and crystalline oxides' values were calculated beforehand in the DFT code, with the same PAW files. A threshold shift is the vacuum step of a blank, which is the same stack with a layer of HfO₂, less this stack's.", "check_against_measurements": "This method missed its check: for six elements, differences between mean shifts were 0.32 V off, where 0.25 was allowed and predicting no change gives 0.44. That supports a large change's direction, and not its size. The other quantities are unchecked. No measured shift was compared for Ge. Measured with Sr alone, in other stacks: the most negative of five caps of unknown dose (Kirsch et al., Applied Physics Letters, 2008), whose shifts were 0.25 to 0.6 V in size (Sivasubramani et al., VLSI Symposium 2007).", "limits": "There is no silicon channel, gate metal or fixed charge, and the layer was put at the interface by hand. The potentials have no explicit long-range electrostatics. PET-MAD's energies favour large dipoles more than r²SCAN's do, so it probably exaggerates differences between layers. The slab's free faces can set its gap. The melt's height is fixed by an assumed volume for each oxide, which the added thickness mostly repeats.", "note": "This is one small glass. Its step scatters from glass to glass by 0.6 to 1.2 V, depending on the layer, so only the mean of many is a prediction. A state's shares are as the DFT code divides it among the atoms, and another division would give other shares.", "zero_of_the_shifts": "The blank only adds HfO₂ to HfO₂, which should shift nothing, yet its vacuum step lies 0.26 ± 0.05 V from that of the stack with no layer, for an unknown cause. So the zero of these shifts is unsure by about that much, and those from the blank were mostly more negative than the measured ones.", "threshold_shift_of_all_cells_V": {"mean": -0.5, "standard_error": 0.07, "cells": 128, "mean_from_the_stack_with_no_layer": -0.235}, "r2SCAN": {"vacuum_step_hafnia_less_silica_eV": -1.37, "slab_gap_eV": 3.665, "highest_filled_state_shares": {"O": 0.95, "Si": 0.0, "Hf": 0.04, "Sr": 0.0, "Ge": 0.01}, "lowest_empty_state_shares": {"O": 0.55, "Si": 0.01, "Hf": 0.17, "Sr": 0.01, "Ge": 0.26}, "threshold_shift_V": -0.131, "largest_force_left_eV_per_angstrom": 0.116, "dopants": {"Ge": {"effective_coordination_number": 4.32, "oxygen_bond_angstrom": 1.79, "share_of_its_oxygens_on_Si": 0.27, "share_of_its_oxygens_on_Hf": 0.64}, "Sr": {"effective_coordination_number": 6.38, "oxygen_bond_angstrom": 2.647, "share_of_its_oxygens_on_Si": 0.4, "share_of_its_oxygens_on_Hf": 0.67}}, "Si_O_Si_bridges": 43, "oxygens_on_one_Si": 10, "O_O_bonds": 0}, "structure_from_the_learned_potentials": {"cell_angstrom": [10.5, 10.5, 29.0], "elements": "O Si O O O O Si O O O Si O O O Si O O Si O Si O Si O O O Si O Si Si O Si Si O O O O Si O O O O O Si O O O O O Si Si Si Si O O O O O O O O Si O O Si Si Si O O Si O Si O O Hf O Hf Hf Hf Hf O Hf O Hf Hf O O Hf O Hf O Hf O Hf O O Hf O O O Hf O Hf O O O O O O O O O O Hf O O O O O O O O O O O Hf Hf Hf O Hf O O Hf O O O O Hf O Hf O Hf O O O Sr O Sr O Ge O Ge Ge O O O Ge O O Ge O O O O Ge O O", "tags": "0101000010011010010001010111010000100011110111101101010110111110100100111122112212211212121122221111122122211221212221111222122111121211122221211111111111111111111111", "positions_angstrom": [[2.121, 7.28, 5.15], [5.951, 8.532, 9.836], [10.264, 1.556, 7.885], [9.362, 3.752, 15.809], [2.691, 8.242, 7.64], [8.355, 8.876, 6.705], [4.831, 10.38, 6.034], [0.05, 10.174, 5.924], [5.092, 2.237, 14.162], [6.27, 8.581, 8.273], [0.687, 0.964, 6.662], [2.151, 9.183, 11.262], [1.346, 2.394, 9.842], [10.127, 7.461, 5.521], [1.733, 7.622, 11.273], [0.096, 8.623, 7.937], [5.405, 4.219, 6.3], [5.822, 5.512, 10.05], [1.073, 3.748, 7.49], [0.381, 2.865, 8.644], [3.674, 9.359, 5.456], [9.127, 1.966, 12.397], [3.021, 3.514, 5.627], [9.68, 3.775, 9.342], [0.8, 4.905, 5.166], [0.284, 3.761, 16.588], [9.226, 5.566, 11.318], [8.253, 2.618, 15.403], [0.868, 6.426, 5.734], [7.188, 4.67, 9.967], [1.425, 3.586, 5.915], [3.498, 0.993, 8.257], [4.831, 1.484, 5.56], [4.603, 10.494, 7.626], [6.855, 9.622, 10.63], [6.742, 6.724, 6.543], [9.913, 8.779, 6.475], [4.023, 2.496, 7.859], [3.379, 0.665, 9.803], [2.106, 4.169, 11.504], [7.272, 9.23, 13.225], [8.598, 2.11, 13.912], [6.857, 8.356, 6.787], [4.718, 4.926, 11.119], [3.016, 6.726, 11.764], [8.315, 3.023, 11.49], [6.188, 7.047, 10.506], [1.055, 6.288, 7.353], [3.32, 5.11, 11.973], [8.653, 4.26, 10.511], [1.317, 7.613, 8.243], [9.447, 6.941, 12.145], [0.813, 2.128, 5.512], [0.541, 7.218, 12.279], [2.126, 0.716, 7.404], [4.38, 10.255, 12.229], [2.682, 1.635, 12.088], [6.137, 9.443, 5.791], [8.823, 0.442, 11.888], [1.357, 7.182, 9.774], [3.544, 9.986, 10.891], [0.182, 2.372, 12.227], [3.445, 5.005, 13.587], [5.452, 5.758, 6.914], [7.992, 9.566, 11.779], [3.242, 7.932, 6.122], [4.287, 6.706, 6.307], [4.397, 8.818, 10.114], [4.372, 2.923, 6.316], [5.309, 5.519, 8.52], [1.603, 2.593, 11.452], [8.905, 8.28, 11.398], [5.01, 1.746, 16.973], [4.537, 0.688, 18.582], [2.613, 3.423, 21.829], [4.363, 4.837, 22.314], [4.228, 5.773, 18.521], [7.826, 0.45, 18.111], [4.363, 10.084, 22.328], [6.117, 5.949, 22.034], [6.116, 8.356, 19.652], [9.612, 3.419, 21.833], [0.863, 4.834, 22.314], [2.686, 8.503, 19.644], [2.438, 6.972, 18.214], [2.613, 0.697, 22.032], [9.507, 8.332, 19.728], [4.362, 8.71, 23.8], [0.677, 0.764, 18.409], [7.859, 3.462, 23.787], [3.603, 0.922, 13.8], [6.57, 1.596, 19.093], [9.614, 2.168, 23.416], [2.612, 8.671, 21.844], [4.359, 3.465, 23.785], [0.864, 10.083, 22.328], [0.482, 7.838, 15.251], [7.821, 7.254, 19.525], [2.482, 4.555, 18.381], [9.743, 3.389, 19.756], [7.858, 9.762, 20.129], [7.865, 4.835, 22.318], [0.862, 6.269, 23.845], [0.802, 7.234, 20.03], [4.364, 1.026, 23.845], [6.11, 3.425, 21.83], [6.11, 8.672, 21.845], [0.841, 4.671, 20.227], [0.628, 2.286, 17.057], [0.864, 1.025, 23.846], [0.866, 3.463, 23.785], [0.969, 9.81, 19.974], [2.613, 7.416, 23.424], [0.838, 2.113, 20.036], [7.868, 6.269, 23.848], [9.613, 0.692, 22.037], [6.115, 0.697, 22.034], [5.592, 7.189, 17.824], [8.49, 8.628, 15.964], [4.42, 9.826, 20.224], [3.581, 9.372, 17.915], [9.614, 5.947, 22.03], [9.611, 8.668, 21.843], [4.363, 6.27, 23.844], [6.034, 3.381, 19.75], [7.862, 10.082, 22.33], [6.113, 2.173, 23.415], [2.616, 1.342, 18.492], [2.602, 3.063, 19.755], [4.369, 2.143, 20.021], [9.512, 9.678, 18.092], [2.614, 2.173, 23.414], [1.09, 9.661, 16.84], [2.612, 5.949, 22.029], [1.348, 4.662, 15.754], [6.941, 3.577, 15.651], [4.923, 8.703, 16.45], [7.863, 1.024, 23.85], [9.615, 7.415, 23.424], [0.863, 8.71, 23.8], [6.115, 7.418, 23.426], [7.921, 4.239, 20.095], [7.858, 8.709, 23.801], [5.837, 4.544, 18.173], [7.65, 5.863, 17.277], [4.319, 4.622, 20.223], [4.638, 8.093, 13.296], [2.194, 9.957, 14.145], [1.07, 5.899, 18.782], [6.254, 7.505, 15.127], [10.137, 8.501, 16.679], [5.304, 2.909, 15.734], [4.19, 4.283, 16.045], [3.331, 7.783, 15.563], [9.261, 1.684, 18.856], [2.806, 4.043, 14.96], [4.339, 7.254, 19.983], [6.156, 9.707, 17.99], [7.762, 8.071, 14.466], [4.763, 10.023, 15.043], [2.465, 2.39, 14.699], [8.102, 1.323, 16.351], [10.326, 4.635, 17.991], [1.931, 8.835, 15.394], [10.044, 7.184, 17.879], [8.69, 6.844, 13.599]]}, "structure_after_r2SCAN": {"cell_angstrom": [10.5, 10.5, 29.0], "elements": "O Si O O O O Si O O O Si O O O Si O O Si O Si O Si O O O Si O Si Si O Si Si O O O O Si O O O O O Si O O O O O Si Si Si Si O O O O O O O O Si O O Si Si Si O O Si O Si O O Hf O Hf Hf Hf Hf O Hf O Hf Hf O O Hf O Hf O Hf O Hf O O Hf O O O Hf O Hf O O O O O O O O O O Hf O O O O O O O O O O O Hf Hf Hf O Hf O O Hf O O O O Hf O Hf O Hf O O O Sr O Sr O Ge O Ge Ge O O O Ge O O Ge O O O O Ge O O", "tags": "0101000010011010010001010111010000100011110111101101010110111110100100111122112212211212121122221111122122211221212221111222122111121211122221211111111111111111111111", "positions_angstrom": [[2.121, 7.28, 5.15], [6.08, 8.524, 9.848], [10.264, 1.556, 7.885], [9.808, 3.697, 15.755], [2.691, 8.242, 7.64], [8.355, 8.876, 6.705], [4.831, 10.38, 6.034], [0.05, 10.174, 5.924], [5.457, 2.265, 14.099], [6.27, 8.581, 8.273], [0.687, 0.964, 6.662], [2.313, 9.184, 11.304], [1.419, 2.427, 9.809], [10.127, 7.461, 5.521], [1.912, 7.621, 11.259], [0.096, 8.623, 7.937], [5.405, 4.219, 6.3], [5.924, 5.508, 10.011], [1.073, 3.748, 7.49], [0.381, 2.865, 8.644], [3.674, 9.359, 5.456], [9.318, 2.006, 12.348], [3.021, 3.514, 5.627], [9.711, 3.777, 9.327], [0.8, 4.905, 5.166], [0.721, 3.745, 16.55], [9.363, 5.624, 11.236], [8.66, 2.59, 15.386], [0.868, 6.426, 5.734], [7.293, 4.683, 9.914], [1.425, 3.586, 5.915], [3.498, 0.993, 8.257], [4.831, 1.484, 5.56], [4.603, 10.494, 7.626], [7.054, 9.57, 10.615], [6.742, 6.724, 6.543], [9.913, 8.779, 6.475], [4.023, 2.496, 7.859], [3.411, 0.654, 9.8], [2.249, 4.222, 11.457], [7.619, 9.309, 13.198], [8.877, 2.058, 13.886], [6.857, 8.356, 6.787], [4.871, 4.884, 11.084], [3.22, 6.739, 11.692], [8.453, 3.103, 11.542], [6.307, 7.032, 10.497], [1.055, 6.288, 7.353], [3.49, 5.123, 11.924], [8.742, 4.304, 10.509], [1.317, 7.613, 8.243], [9.67, 6.959, 12.09], [0.813, 2.128, 5.512], [0.762, 7.16, 12.285], [2.126, 0.716, 7.404], [4.594, 10.322, 12.169], [2.879, 1.728, 12.079], [6.137, 9.443, 5.791], [9.017, 0.518, 11.743], [1.43, 7.219, 9.778], [3.678, 10.006, 10.892], [0.361, 2.428, 12.191], [3.694, 5.036, 13.524], [5.452, 5.758, 6.914], [8.25, 9.603, 11.708], [3.242, 7.932, 6.122], [4.287, 6.706, 6.307], [4.539, 8.831, 10.148], [4.372, 2.923, 6.316], [5.309, 5.519, 8.52], [1.771, 2.638, 11.406], [9.193, 8.332, 11.349], [5.422, 1.796, 16.931], [5.025, 0.705, 18.541], [3.13, 3.396, 21.772], [4.881, 4.811, 22.258], [4.732, 5.761, 18.448], [8.31, 0.427, 18.103], [4.88, 10.058, 22.271], [6.635, 5.923, 21.978], [6.587, 8.351, 19.587], [10.129, 3.393, 21.776], [1.38, 4.808, 22.258], [3.178, 8.486, 19.586], [2.926, 6.96, 18.143], [3.13, 0.671, 21.975], [9.993, 8.3, 19.673], [4.879, 8.684, 23.743], [1.172, 0.749, 18.386], [8.376, 3.435, 23.731], [3.917, 0.984, 13.759], [7.047, 1.606, 19.022], [10.131, 2.142, 23.36], [3.13, 8.645, 21.788], [4.877, 3.439, 23.729], [1.381, 10.056, 22.271], [0.888, 7.858, 15.188], [8.295, 7.244, 19.478], [2.98, 4.537, 18.312], [10.242, 3.364, 19.707], [8.354, 9.747, 20.067], [8.382, 4.808, 22.261], [1.38, 6.243, 23.789], [1.287, 7.205, 19.959], [4.881, 1.0, 23.788], [6.628, 3.398, 21.774], [6.628, 8.646, 21.788], [1.353, 4.652, 20.165], [1.096, 2.29, 17.053], [1.381, 0.998, 23.79], [1.383, 3.437, 23.729], [1.467, 9.789, 19.931], [3.131, 7.39, 23.367], [1.342, 2.108, 19.996], [8.386, 6.242, 23.792], [10.13, 0.665, 21.98], [6.632, 0.671, 21.978], [6.062, 7.206, 17.743], [8.884, 8.594, 15.927], [4.937, 9.808, 20.165], [4.032, 9.382, 17.882], [10.132, 5.921, 21.974], [10.129, 8.642, 21.786], [4.88, 6.244, 23.787], [6.537, 3.387, 19.693], [8.379, 10.056, 22.273], [6.631, 2.146, 23.358], [3.102, 1.336, 18.469], [3.104, 3.05, 19.706], [4.874, 2.144, 19.982], [9.984, 9.649, 18.04], [3.131, 2.147, 23.357], [1.542, 9.646, 16.802], [3.129, 5.923, 21.973], [1.756, 4.7, 15.744], [7.365, 3.563, 15.625], [5.334, 8.743, 16.385], [8.381, 0.997, 23.793], [10.132, 7.389, 23.367], [1.381, 8.684, 23.743], [6.632, 7.392, 23.369], [8.426, 4.218, 20.042], [8.376, 8.683, 23.745], [6.333, 4.544, 18.104], [8.156, 5.864, 17.24], [4.827, 4.618, 20.156], [4.918, 8.139, 13.221], [2.564, 9.971, 14.095], [1.578, 5.867, 18.72], [6.576, 7.576, 15.032], [10.559, 8.495, 16.629], [5.716, 2.928, 15.669], [4.634, 4.339, 15.947], [3.745, 7.801, 15.504], [9.75, 1.635, 18.866], [3.196, 4.085, 14.936], [4.836, 7.239, 19.92], [6.617, 9.719, 17.92], [8.101, 8.132, 14.424], [5.101, 10.079, 14.993], [2.832, 2.428, 14.72], [8.568, 1.306, 16.348], [10.783, 4.624, 17.948], [2.342, 8.848, 15.352], [10.489, 7.17, 17.818], [8.929, 6.857, 13.544]]}, "run_times": ["melt and quench of 2 cells with the learned potential PET-MAD, 64 runs (166 atoms): 2,012 to 7,295 s each on 4 vCPUs (AMD EPYC, Intel Xeon).", "r²SCAN relaxation, 128 runs (166 atoms): 103 to 1,021 s each on 16 vCPUs (AMD EPYC, Intel Xeon).", "HSE06 single point, 4 runs (166 atoms): 735 to 802 s each on 16 vCPUs (AMD EPYC, Intel Xeon)."]}